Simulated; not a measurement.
{"formula": "BaAgF4", "space_group": "Cmcm", "property": "electric field gradients and quadrupole couplings", "method": {"name": "r²SCAN", "program": "dft", "known_error": "In our tests on 74 crystals, 83 quadrupole couplings of various elements lay typically 10% from the measured ones, and within 25% four times in five, though small ones can be far off."}, "notes": ["The gradients are for atoms at rest. Vzz is the tensor's principal value of largest size. A coupling is the size of eQVzz/h, for the isotope's tabulated quadrupole moment Q (Stone, IAEA, INDC(NDS)-0833, 2021). A site's number counts its element's sites in the structure's order."], "caution": "Some of these results are doubtful; see the notes after them.", "structure": {"cell": {"a": 4.49, "b": 15.529, "c": 5.819}, "sites": [["Ag", "4c", 0, 0.0972, 0.25], ["Ba", "4c", 0, 0.3391, 0.25], ["F", "4a", 0, 0, 0], ["F", "4c", 0, 0.602, 0.25], ["F", "8f", 0, 0.1956, 0.5158]], "relaxed_in": "r²SCAN", "starting_structure": "a calculated one from the Alexandria database"}, "values": {"sites": {"Ag": {"Vzz_1e21_V_per_m2": -4.38, "asymmetry": 0.36}, "Ba": {"Vzz_1e21_V_per_m2": 11.2, "asymmetry": 0.53, "Vzz_axis": "along b", "isotope": "137Ba", "quadrupole_coupling_size_MHz": 63.9, "highest_NQR_line_MHz": 33.4}, "F1": {"Vzz_1e21_V_per_m2": 18.6, "asymmetry": 0.03}, "F2": {"Vzz_1e21_V_per_m2": 11.5, "asymmetry": 0.26}, "F3": {"Vzz_1e21_V_per_m2": 5.97, "asymmetry": 0.15}}}, "ground_state": {"method": "r²SCAN", "program": "dft", "energy_above_hull_meV_per_atom": 64, "magnetic_order": "none"}, "notes_on_the_results": {"notes": ["At Ag, F1, F2 and F3, a coarser mesh of k-points may change the gradient by up to a quarter, or by 0.04 × 10²¹ V/m² where it is small.", "The remaining notes are on the crystal's structure and ground state.", "The crystal lies 64 meV per atom above another structure of this formula, one from OQMD in space group I4/mcm.", "By the formula's charges, there are holes on its Ag or its anions, which r²SCAN may spread too far. So the real crystal may have moments or a gap, as most other salts with such holes do in our calculations."]}, "run_times": {"this_property": ["r²SCAN single point with electric field gradients, 2 runs (12 atoms): 17 s (900 k-points) and 24 s (480 k-points) on 16 vCPUs (Intel Xeon)."]}}